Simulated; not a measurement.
{"formula": "Ta6Mo5Co", "space_group": "Immm", "property": "plasma frequency and Fermi velocity", "method": {"name": "r²SCAN", "program": "The DFT code and BoltzTraP2 26.3.1", "known_error": "In our tests on 28 metals, its plasma frequencies missed the measured ones by 13% in the median and were mostly too high, most of all in the magnets Fe and FeSn, at 1.7 and 2.6 times the measured."}, "notes": ["BoltzTraP2 interpolated the bands from 10432 irreducible k-points. The sums over the Fermi surface are at 300 K, without spin–orbit coupling, averaged over magnetic domains. The plasma frequency is Drude's, unscreened. All electrons are taken to have one mean free path λ, which isn't calculated. Correlations that make electrons heavier are left out.", "These are the figures of the magnetic order that is given, and can change much with that order.", "The remaining notes are on the crystal's structure and ground state.", "r²SCAN puts the magnetic metals Cr, Fe and Co too low in energy beside many of their compounds, so one that has been made can seem unstable, most of all where that element is among its competing phases.", "r²SCAN can give a metal moments that are too large, or that the real one lacks, and can choose the wrong order."], "structure": {"cell": {"a": 4.509, "b": 6.386, "c": 13.577}, "sites": [["Ta", "4g", 0, 0.2507, 0], ["Ta", "8l", 0, 0.2498, 0.3342], ["Mo", "2b", 0, 0.5, 0.5], ["Mo", "4i", 0, 0, 0.1669], ["Mo", "4j", 0.5, 0, 0.3363], ["Co", "2c", 0.5, 0.5, 0]], "relaxed_in": "r²SCAN", "starting_structure": "a calculated one from the Alexandria database"}, "values": {"plasma_frequency_eV": 4.45, "rms_fermi_velocity_1e5_m_per_s": 4.8, "resistivity_times_mean_free_path_1e-16_ohm_m2": 13.1, "lowest_plasma_frequency_eV": 3.92, "highest_plasma_frequency_eV": 4.97, "resistivity_times_mean_free_path_along_best_axis_1e-16_ohm_m2": 10.8, "resistivity_times_mean_free_path_along_worst_axis_1e-16_ohm_m2": 15.6}, "ground_state": {"method": "r²SCAN", "program": "dft", "energy_above_hull_meV_per_atom": 21, "magnetic_order": "antiferromagnetic"}, "notes_on_the_results": {"notes": ["The plasma frequency is 4.97 eV along b, 4.39 along c and 3.92 along a, with a root mean square of 4.45. On their own k-mesh, these sums have 0.54 states per eV and atom at the Fermi level.", "The resistivity times λ is 10.8 × 10⁻¹⁶ Ω m² along b, 13.8 along c and 15.6 along a, with a harmonic mean of 13.1."]}, "run_times": {"this_property": ["r²SCAN single point with band energies, 66 runs (24 atoms, 240 k-points, spin-polarised): from 84 s (bands at 58 k-points) to 3.2 min (bands at 298 k-points) on 16 vCPUs (AMD EPYC), summing to 2.7 h.", "BoltzTraP2, band interpolation and Boltzmann transport, 4 runs (24 atoms): from 5 s (34 bands, 58 irreducible k-points) to 17 s (36 bands, 1,171 irreducible k-points) on 4 vCPUs (AMD EPYC), summing to 37 s.", "BoltzTraP2, band interpolation and Boltzmann transport, 2 runs (24 atoms, 36 bands): 44 s (3,644 irreducible k-points) and 5.7 min (10,432 irreducible k-points) on 32 vCPUs.", "Together these used 47 vCPU-hours."]}}